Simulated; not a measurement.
{"formula": "Mg2Ge", "space_group": "Fm-3m", "property": "relaxed structure and ground state", "method": {"name": "optB86b-vdW", "program": "VASP 6.6.1", "in_general": "The crystal is relaxed with density functional theory in VASP, a plane-wave PAW code, using optB86b-vdW, a nonlocal van der Waals functional, with spin. DFT starts from a learned potential's guess (PET-MAD or PET-OMat) where that lies near the starting structure, and from the starting structure too where the guess goes far. A few collinear magnetic orders are tried wherever a moment survives, and the relaxation keeps the starting symmetry unless such an order lowers it. All this is at 0 K, for perfectly ordered crystals, without zero-point energy, spin–orbit coupling or a Hubbard U. VASP gives the energies, forces and stresses, and our own optimiser moves the atoms and the cell, with the stress corrected for the finite cutoff."}, "structure": {"cell": {"a": 6.376}, "sites": [["Mg", "8c", 0.25, 0.25, 0.25], ["Ge", "4a", 0, 0, 0]], "relaxed_in": "optB86b-vdW", "starting_structure": "a measured one from the Crystallography Open Database", "before_relaxation": {"space_group": "Fm-3m", "cell": {"a": 6.378}, "sites": [["Mg", "8c", 0.25, 0.25, 0.25], ["Ge", "4a", 0, 0, 0]]}}, "values": {"volume_Å3_per_atom": 21.6, "density_g_per_cm3": 3.11, "formation_energy_eV_per_atom": -0.304, "band_gap_eV": 0.21, "least_direct_gap_eV": 1.09, "magnetic_order": "none"}, "measured": ["Measured at an unlisted temperature: a = 6.378 Å (Wyckoff, Crystal Structures, volume 1, 1963; COD 9009014). That cell is probably in the old kX units, and so may be 0.2% too short. The relaxed volume is 0.1% smaller."], "notes_on_the_results": {"notes": ["Relaxed Mg₂Ge: space group Fm-3m, 3 atoms in the primitive cell, 21.60 Å³ per atom, 3.11 g/cm³", "Neighbours: Mg has 4 Ge at 2.76 Å and 6 Mg at 3.19 Å. Ge has 8 Mg at 2.76 Å [cube].", "Formation energy: −0.304 eV per atom, from hcp Mg (space group P6_3/mmc) and Ge (space group Fd-3m).", "Magnetism: no moments survive from a start with parallel spins.", "Band gap (optB86b-vdW): 0.21 eV, indirect, from Γ to X. The least direct gap is 1.09 eV, at Γ."]}, "run_times": {"this_calculation": ["The learned potential PET-MAD, first guess at the structure, which DFT may not use (3 atoms): 15 s on 4 vCPUs (AMD EPYC).", "VASP, optB86b-vdW single point, 2 runs (3 atoms): 15 s (4×4×4 k-mesh, spin-polarised, light settings) and 18 s (7×7×7 k-mesh) on 16 vCPUs (AMD EPYC).", "The learned potential PET-OMat, finite-difference Hessian to precondition DFT's relaxation (3 atoms): 11 s on 4 vCPUs (AMD EPYC).", "VASP, optB86b-vdW relaxation (3 atoms, 5×5×5 k-mesh, 3 steps): 24 s on 16 vCPUs (Intel Xeon).", "VASP, optB86b-vdW single point with band energies (3 atoms, 7×7×7 k-mesh, bands at 118 k-points): 48 s on 16 vCPUs (AMD EPYC).", "Together these used 30 vCPU-minutes."]}}